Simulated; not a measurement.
{"formula": "HgZnSe2", "space_group": "I-42d", "property": "electronic permittivity and Born charges", "method": {"name": "HSE06 perturbation theory, with the ions held, on the structure from r²SCAN+rVV10", "program": "dft", "known_error": "In our tests of HSE06 on 19 crystals without moments, the electronic permittivity was typically 2% from the measured one, and at worst 35% too low."}, "notes": ["The structure's stability wasn't tested in HSE06.", "The values leave out spin–orbit coupling."], "caution": "Some of these results are doubtful; see the notes after them.", "structure": {"cell": {"a": 5.914, "c": 11.631}, "sites": [["Hg", "4a", 0, 0, 0], ["Zn", "4b", 0, 0, 0.5], ["Se", "8d", 0.2815, 0.25, 0.125]], "relaxed_in": "r²SCAN+rVV10", "starting_structure": "a calculated one from the Alexandria database"}, "values": {"electronic_permittivity": null, "refractive_index": null, "principal_refractive_indices": null, "birefringence": null, "reflectance_below_the_gap": null, "electronic_polarisability_Å3_per_formula_unit": null, "electronic_permittivity_tensor": null, "born_charges_e": null}, "ground_state": {"method": "r²SCAN+rVV10", "program": "dft", "energy_above_hull_meV_per_atom": 17, "magnetic_order": "none"}, "notes_on_the_results": {"notes": ["The numbers that follow are only as calculated, and are too unsure to count as results. The response to a field didn't converge with the k-points of our usual mesh, and no finer one was run.", "Electronic permittivity ε∞, with the ions held: 7.37 in the plane of a and b and 7.18 along c, with a mean of 7.31. Well below the gap and above the vibrations, the mean gives a refractive index of 2.703, and the birefringence is 0.036, with the lower index for a field along c.", "Born charges in e, as means over directions: Hg +2.75, Zn +2.14, Se −2.44.", "Where the gap without exact exchange is narrow or closed, as it is here, HSE06's electronic permittivity can be far off.", "The remaining notes are on the crystal's structure and ground state.", "Only estimates put some other structures of this formula higher, so one may still be lower. They rest partly on a stored DFT result in the DFT code's r²SCAN, shifted by a fit to the scale of the DFT code's r²SCAN+rVV10, and partly on a structure that a learned potential relaxed, and DFT didn't.", "In r²SCAN+rVV10, a gap as narrow as this crystal's is often half the real one, or less."]}, "run_times": {"this_property": ["HSE06 single point (8 atoms, 36 k-points): 17 s on 16 vCPUs (AMD EPYC).", "HSE06 DFPT permittivity and Born charges with their ground state (8 atoms, 36 k-points): 13 min on 16 vCPUs (AMD EPYC).", "Together these used 3.5 vCPU-hours."]}}